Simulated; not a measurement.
{"formula": "Y2GeSb", "space_group": "Cmcm", "property": "Bader charges", "method": {"name": "r²SCAN+rVV10, with Bader's analysis of the density", "program": "our DFT code", "known_error": "In our tests on over 100 crystals, our DFT code's and VASP's mean charges of an element differed by 0.01 e in the median, and by about 0.3 e at most, in perchlorates, where our DFT code's match a calculation with all the electrons."}, "notes": ["Sites are numbered by element in the order of the structure's list, and are given only where an element's atoms differ by 0.05 e or more.", "A Bader charge is not an oxidation state: in a salt it's usually smaller, and in an alloy it also counts how the atoms share the space.", "Our own script averages the atoms' charges, and gives any maximum of the density on a bond between two like atoms of a non-metal or metalloid to those atoms.", "Electrons between the atoms, as in an electride, count as an atom's unless the density has a maximum there.", "The values leave out spin–orbit coupling."], "structure": {"cell": {"a": 4.349, "b": 23.133, "c": 4.155}, "sites": [["Y", "4c", 0, 0.0604, 0.25], ["Y", "4c", 0, 0.3221, 0.25], ["Ge", "4c", 0, 0.4576, 0.25], ["Sb", "4c", 0, 0.1887, 0.25]], "relaxed_in": "r²SCAN+rVV10", "starting_structure": "a calculated one from the Alexandria database"}, "values": {"mean_charges_e": {"Y": 1.63, "Ge": -1.5, "Sb": -1.77}, "charges_of_unlike_sites_e": {"Y1": 1.59, "Y2": 1.68}, "mean_basin_volumes_Å3": {"Y": 16.9, "Ge": 31.0, "Sb": 39.8}}, "ground_state": {"method": "r²SCAN+rVV10", "program": "our DFT code", "energy_above_hull_meV_per_atom": 70, "magnetic_order": "none"}, "run_times": {"this_property": ["Our DFT code, r²SCAN+rVV10 single point with Bader charges (8 atoms, 480 k-points): 12 s on 16 vCPUs (AMD EPYC)."]}}